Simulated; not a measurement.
{"formula": "Ga2GePo", "space_group": "I-42d", "property": "band gap", "method": {"name": "HSE06, without phonons or spin–orbit coupling, but for the values that name the coupling", "program": "dft", "known_error": "In our tests on 27 semiconductors to which it gave under 1 eV, HSE06 missed the measured gap by 0.2 eV on average."}, "notes": ["The change that spin–orbit coupling makes to the gap is from HSE06 made self-consistent with it.", "In our tests on 16 gaps under 4 eV, HSE06 with the coupling was 0.2 eV narrower than measured on average, and it can be 1 eV narrower in an ionic crystal.", "The remaining notes are on the crystal's structure and ground state.", "Nearly all the compounds of Po from which the hull is built are copies of like elements' compounds, so a missing competing phase is likelier than usual."], "caution": "Some of these results are doubtful; see the notes after them.", "structure": {"cell": {"a": 6.04, "c": 12.055}, "sites": [["Ga", "8d", 0.1952, 0.25, 0.125], ["Ge", "4a", 0, 0, 0], ["Po", "4b", 0, 0, 0.5]], "relaxed_in": "r²SCAN+rVV10", "starting_structure": "a guess, made by putting other elements into another crystal's structure, with its cell estimated from like compounds, by learned potentials and a fit to DFT's volumes"}, "values": {"band_gap_eV": 0.21, "gap_type": "direct", "valence_top_at": "Γ", "conduction_bottom_at": "Γ", "least_direct_gap_eV": 0.21, "band_gap_with_spin_orbit_eV": 0.0}, "ground_state": {"method": "r²SCAN+rVV10", "program": "dft", "energy_above_hull_meV_per_atom": 6, "band_gap_eV": 0.0, "band_gap_with_spin_orbit_eV": 0.0, "magnetic_order": "none"}, "notes_on_the_results": {"notes": ["With the coupling, any gap is under 0.05 eV.", "The remaining notes are on the crystal's structure and ground state.", "The ground state's bands, in r²SCAN+rVV10, touch or overlap only slightly, and that functional can close a real gap."]}, "run_times": {"this_property": ["HSE06 single point with band energies, 4 runs (8 atoms, 75 k-points): from 64 s to 3.0 min (both of those: bands at 3 k-points) on 16 vCPUs (Intel Xeon), summing to 6.4 min.", "HSE06+SOC single point with band energies (8 atoms, 75 k-points, bands at 1 k-point): 3.7 min on 32 vCPUs (Intel Xeon).", "Together these used 3.7 vCPU-hours."]}}